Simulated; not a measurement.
{"formula": "Zr2AuZn", "space_group": "I4/mmm", "property": "relaxed structure and formation energy", "method": {"name": "r²SCAN", "program": "our DFT code", "known_error": "On alloys and other crystals with few anions or none in our tests, it missed measured formation enthalpies by 0.05 eV per atom and volumes by 1.5% on average. Its competing phases and elements may have used any of our builds. Put on one zero, their energies agreed within 0.13 meV per atom in nine of ten, but about one magnetic run in fifty ended in another state."}, "notes": ["A learned potential took the relaxation's first steps, and DFT finished it. No distortion of lower symmetry was looked for, except any that an order of spins or orbitals brings, so the crystal may be unstable against one.", "The values with spin–orbit coupling rest on a further run, with no atom moved and the spins started along c. All the others leave it out. In our tests on six compounds, our DFT code and VASP differed by 0.01 eV per atom on average in the coupling's effect on the formation energy.", "The hull is built from a list of measured and predicted phases of these elements, in the same method. Most of those were relaxed by a learned potential and then loosely by DFT, which in a few left the potential's cell as it was.", "In our tests the cohesive energies of 22 transition metals missed by 0.4 eV per atom on average, and a compound carries its elements' errors in proportion.", "The states at the Fermi level are averaged over about 0.1 eV.", "The formation energy is relative to ω-Zr (lower in r²SCAN than its usual form), fcc Au and hcp Zn.", "Our list of phases has no other structure of this formula, so none was compared."], "caution": "Some of these results are doubtful; see the notes after them.", "structure": {"cell": {"a": 4.31, "c": 8.188}, "sites": [["Zr", "4d", 0, 0.5, 0.25], ["Au", "2a", 0, 0, 0], ["Zn", "2b", 0, 0, 0.5]], "relaxed_in": "r²SCAN", "before_relaxation": {"source": "a calculated one from the Alexandria database", "space_group": "I4/mmm", "cell": {"a": 4.282, "c": 8.393}, "sites": [["Zr", "4d", 0, 0.5, 0.25], ["Au", "2a", 0, 0, 0], ["Zn", "2b", 0, 0, 0.5]]}}, "values": {"formation_energy_eV_per_atom": -0.397, "energy_above_hull_meV_per_atom": 64, "cohesive_energy_eV_per_atom": 4.47, "band_gap_eV": 0.0, "states_at_fermi_level_per_eV_per_atom": 0.72, "unenhanced_sommerfeld_coefficient_mJ_per_K2_per_mol_of_atoms": 1.69, "density_g_per_cm3": 9.71, "volume_Å3_per_atom": 19.01, "magnetic_order": "antiferromagnetic", "kind_of_order_is_decided_in_this_method": true, "net_moment_μB_per_formula_unit": 0.0, "formation_energy_with_spin_orbit_eV_per_atom": -0.422, "band_gap_with_spin_orbit_eV": 0.0, "states_at_fermi_level_with_spin_orbit_per_eV_per_atom": 0.7, "dimensions_of_bonding": 3, "is_polar": false, "nearest_neighbours_Å": {"Zr–Au": 2.97, "Zr–Zn": 2.97}, "neighbours": {"Zr": "4 Au at 2.97 Å, 4 Zn at 2.97 Å and 4 Zr at 3.05 Å [cuboctahedron]", "Au": "8 Zr at 2.97 Å and 4 Zn at 3.05 Å [cuboctahedron]", "Zn": "8 Zr at 2.97 Å and 4 Au at 3.05 Å [cuboctahedron]"}, "lowest_mixture_of_other_formulas": [{"formula": "ZrAu", "space_group": "P4/nmm", "share_of_atoms": 0.5, "formation_energy_eV_per_atom": -0.599, "structure_is_by_analogy": true}, {"formula": "ZrZn", "space_group": "Pm-3m", "share_of_atoms": 0.5, "formation_energy_eV_per_atom": -0.322, "structure_is_from": "the Materials Project"}], "energy_above_that_mixture_meV_per_atom": 64}, "notes_on_the_results": {"notes": ["DFT often gives a metal weak moments that the real one lacks, so this one's may not be real.", "In its magnetic order, a distortion shifts atoms by up to 0.03 Å, which is averaged out in the structure that is given."]}, "run_times": {"relaxation_and_ground_state": ["The learned potential PET-MAD, first guess at the structure, which DFT may not use (4 atoms): 15 s on 4 vCPUs (Intel Xeon).", "Our DFT code, r²SCAN single point, 5 runs: from 8 s (4 atoms, 432 k-points, light settings) to 24 s (8 atoms, 216 k-points, spin-polarised, light settings) on 4 vCPUs (Intel Xeon), summing to 69 s.", "Our DFT code, r²SCAN single point, 6 runs (spin-polarised): from 9 s (16 atoms, 108 k-points, light settings) to 76 s (16 atoms, 864 k-points) on 16 vCPUs, summing to 2.8 min.", "Our DFT code, r²SCAN relaxation (4 atoms, 600 k-points, spin-polarised, 5 steps): 25 s on 4 vCPUs (Intel Xeon).", "Our DFT code, r²SCAN relaxation, 6 runs (spin-polarised): from 10 s (4 atoms, 3,456 k-points, 4 steps) to 63 s (8 atoms, 1,728 k-points, 5 steps) on 16 vCPUs, summing to 3.3 min.", "Our DFT code, r²SCAN single point, 4 runs (spin-polarised, light settings): from 34 s to 2.7 min (both of those: 8 atoms, 216 k-points) on 4 vCPUs (Intel Xeon), summing to 6.4 min.", "Our DFT code, r²SCAN single point with band energies (16 atoms, 864 k-points, bands at 156 k-points, spin-polarised): 93 s on 16 vCPUs (Intel Xeon).", "Our DFT code, r²SCAN single point with density of states (16 atoms, 72 k-points, 576-point k-mesh for the density of states, spin-polarised): 16 s on 16 vCPUs (AMD EPYC).", "Our DFT code, r²SCAN+SOC single point with density of states (16 atoms, 72 k-points, 576-point k-mesh for the density of states): 52 s on 16 vCPUs (AMD EPYC).", "Together these used 2.9 vCPU-hours."]}}